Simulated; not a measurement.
{"subject": "Diffusion of Pd along the (11-21)[1-100] symmetric tilt boundary of Ru (hcp)", "series": ["Solutes and the host's own atoms diffusing along the (11-21)[1-100] symmetric tilt boundary of Ru (hcp), in which the moving element changes", "Diffusion of Pd along grain boundaries of Ru (hcp), in which the boundary changes", "Diffusion of Pd along the (11-21)[1-100] symmetric tilt boundary of metals, in which the host changes"], "method": "Plane-wave PAW r²SCAN in our DFT code, at a cutoff of 450 eV, with no spin–orbit coupling, zero-point energy, tunnelling or entropy. The periodic cell has 160 sites and one defect, 9.4 Å from its images. Its size is fixed, as are the atoms at its second boundary, 12.9 Å away. The perfect crystal's cell has 96 sites, and meshes that are about as dense. A learned potential proposed the defect's forms and the hops between them, some of several atoms at once, within about 4.5 Å of the boundary. An optimiser of ours then relaxed on r²SCAN's forces the forms that might be lowest, and the forms and saddles of the lowest routes, aiming at 0.03 eV/Å, on 5 k-points and with a Gaussian smearing of 0.25 eV. Those runs had no spin. Hops in which atoms pass from site to site in a ring round the cell were left out. Each relaxed hop was traced from end to end, in steps that move no atom by more than about 1 Å, so a short one may have no points but its ends and its top. No frequencies were calculated. Each energy is a single point on 29 k-points, with a search for lower electronic states, extrapolated from a smearing of 0.15 eV. There the program solves a few k-points and interpolates to the rest, and the search's trials take a coarser mesh. The other methods are such single points on r²SCAN's deciding structures, on 29 k-points, scaled to their own volume of Ru: PBEsol (360 eV, lengths × 0.9954) and RPBE (360 eV, lengths × 1.0116). Lengths, charges and moments are r²SCAN's. A route is a chain of hops that carries Pd on without end, at least partly along the named direction, and its migration barrier is its highest point over that defect's lowest form. A guest and its vacancy or extra atom travel together, within about half the cell's width, so routes on which they part are left out. Each activation energy counts from the lowest state in its own cell, so where the boundary binds the mover it can have a higher one than the crystal and still carry more. An activation energy adds the cost of forming that defect from the lowest state of Pd in the same cell, with the host's atoms taken from or given to the perfect crystal.", "known_errors": "In random cases without a gap, a second search, twice as hard and on another potential, changed the easiest direction's value by 0.03 eV on average (2% of the mean value), and by over 0.1 eV in 4 of 32, and the other direction's by 0.02 eV on average (1% of the mean value), and by over 0.1 eV in 3 of 32. In tests, mostly of metals' grain boundaries, a new search in a cell of about twice the area changed the easiest direction's value by 0.15 eV on average (8% of the mean value), and by over 0.1 eV in 7 of 12, and the other direction's by 0.13 eV on average (6% of the mean value), and by over 0.1 eV in 3 of 11. One ordered boundary or interface at 0 K isn't a real one, which is more disordered and has many routes.", "lab_check": "This sort missed its lab check, of activation energies in metals. Differences between guests in one metal were off by 0.41 eV, or 148% of their measured size. Differences between metals' self-diffusion were off by 0.50 eV, or 54% of their measured size. Most guests' measurements are of the triple product, which includes segregation, and were compared with the route's top over the guest in the perfect crystal. The median of three of our higher-energy boundaries stood for a polycrystal. Each was taken in its easiest direction, though a real polycrystal needs the harder ones too.", "clean_boundary": {"method": "r²SCAN", "crystal": "hcp", "disorientation_deg": 35.21, "energy_J_m2": 0.995, "excess_volume_A": 0.05, "work_of_separation_J_m2": 6.13, "roomiest_hole_radius_A": 1.89, "roomiest_hole_radius_in_the_bulk_A": 1.89, "repeat_in_coincidence_cells": 1, "found_by": "A search of 2,897 trials on interatomic potentials, ranked by the learned PET-MAD, varied the grains' slide, the boundary's number of atoms and its repeat, at the crystal's composition. r²SCAN relaxed the lowest candidates, and this is the lowest of those that ended soundly, or the simplest that ties with it."}, "in_the_perfect_crystal": [{"defect": "Pd on a site", "searched": {"PET-MAD": {"starts": 5, "forms": 1}, "r²SCAN": {"forms": 1}}, "forms": [{"form": "A", "Pd": {"neighbours_A": {"Ru": [2.67, 2.67, 2.67, 2.67, 2.67, 2.67, 2.72, 2.72, 2.72, 2.72, 2.72, 2.72]}, "next_atom_beyond_those_A": 3.78, "Voronoi_volume_A3": 13.9, "from_the_nearest_Ru_site_A": 0.0, "Bader_charge_e": -0.28}, "over_the_lowest_form_eV": {"r²SCAN": 0.0}}], "lowest_form_over_the_lowest_state_of_Pd_here_eV": {"r²SCAN": 0.0, "PBEsol": 0.0, "RPBE": 0.0}}, {"defect": "Pd in place of Ru, with one Ru vacancy", "searched": {"PET-MAD": {"starts": 40, "forms": 8, "paths": 27}, "r²SCAN": {"forms": 3, "paths": 3, "further_tops_looked_at": 1}}, "forms": [{"form": "A", "Pd": {"neighbours_A": {"Ru": [2.66, 2.66, 2.66, 2.66, 2.69, 2.69, 2.7, 2.7, 2.74, 2.74, 2.79]}, "next_atom_beyond_those_A": 3.73, "Voronoi_volume_A3": 15.0, "from_the_nearest_Ru_site_A": 0.05, "Bader_charge_e": -0.29}, "emptiest_Ru_site_before_it_was_emptied": {"neighbours_A": {"Ru": [2.64, 2.64, 2.64, 2.64, 2.64, 2.64, 2.7, 2.7, 2.7, 2.7, 2.7, 2.7]}, "next_atom_beyond_those_A": 3.78, "Voronoi_volume_A3": 13.5}, "nearest_atom_to_that_site_now_A": 2.61, "Pd_to_that_A": 2.66, "over_the_lowest_form_eV": {"r²SCAN": 0.0}}, {"form": "B", "Pd": {"neighbours_A": {"Ru": [2.64, 2.64, 2.68, 2.68, 2.68, 2.71, 2.71, 2.71, 2.72, 2.75, 2.75]}, "next_atom_beyond_those_A": 3.73, "Voronoi_volume_A3": 15.1, "from_the_nearest_Ru_site_A": 0.06, "Bader_charge_e": -0.28}, "emptiest_Ru_site_before_it_was_emptied": {"neighbours_A": {"Ru": [2.64, 2.64, 2.64, 2.64, 2.64, 2.64, 2.7, 2.7, 2.7, 2.7, 2.7, 2.7]}, "next_atom_beyond_those_A": 3.78, "Voronoi_volume_A3": 13.5}, "nearest_atom_to_that_site_now_A": 2.58, "Pd_to_that_A": 2.58, "over_the_lowest_form_eV": {"r²SCAN": 0.01}}, {"form": "C", "Pd": {"neighbours_A": {"Ru": [2.67, 2.67, 2.67, 2.67, 2.67, 2.67, 2.72, 2.72, 2.72, 2.72, 2.73, 2.73]}, "next_atom_beyond_those_A": 3.77, "Voronoi_volume_A3": 13.9, "from_the_nearest_Ru_site_A": 0.0, "Bader_charge_e": -0.28}, "emptiest_Ru_site_before_it_was_emptied": {"neighbours_A": {"Ru": [2.64, 2.64, 2.64, 2.64, 2.64, 2.64, 2.7, 2.7, 2.7, 2.7, 2.7, 2.7]}, "next_atom_beyond_those_A": 3.78, "Voronoi_volume_A3": 13.5}, "nearest_atom_to_that_site_now_A": 2.61, "Pd_to_that_A": 4.69, "over_the_lowest_form_eV": {"r²SCAN": 0.23}}], "lowest_form_over_the_lowest_state_of_Pd_here_eV": {"r²SCAN": 2.6, "PBEsol": 2.83, "RPBE": 2.43}, "main_hops": [{"hop": 1, "between_forms": ["A", "A"], "atoms_that_move_A": [["Pd", 2.61]], "Pd_at_the_top": {"neighbours_A": {"Ru": [2.42, 2.48, 2.48, 2.59, 2.83, 2.83, 2.83, 2.84]}, "next_atom_beyond_those_A": 3.47, "Voronoi_volume_A3": 17.1, "Bader_charge_e": -0.19}, "top_over_its_two_ends_eV": {"r²SCAN": [1.9, 1.9]}, "top_over_the_lowest_form_eV": {"r²SCAN": 1.9}}, {"hop": 2, "between_forms": ["A", "C"], "atoms_that_move_A": [["Ru", 2.66]], "Ru_at_the_top": {"neighbours_A": {"Ru": [2.4, 2.44, 2.44, 2.54, 2.8, 2.8, 2.83, 2.83]}, "next_atom_beyond_those_A": 3.46, "Voronoi_volume_A3": 16.8, "Bader_charge_e": 0.09}, "top_over_its_two_ends_eV": {"r²SCAN": [2.38, 2.15]}, "top_over_the_lowest_form_eV": {"r²SCAN": 2.38}}], "lowest_route_in_any_direction": {"hops_in_a_repeat": 5, "repeat_A": 2.7, "highest_hop": 2, "migration_barrier_eV": {"r²SCAN": 2.38, "PBEsol": 2.46, "RPBE": 2.19}}}, {"defect": "Pd as an interstitial, or on a site beside an interstitial Ru atom", "not_calculated": "The learned potential put this defect's forms, and any routes that it found, over 1 eV above another's."}], "at_the_boundary": [{"defect": "Pd on a site", "searched": {"PET-MAD": {"starts": 23, "forms": 7}, "r²SCAN": {"forms": 5}}, "forms": [{"form": "A", "Pd": {"height_A": 0.69, "neighbours_A": {"Ru": [2.57, 2.61, 2.62, 2.67, 2.69, 2.69, 2.7, 2.7, 2.71, 2.78, 2.96, 3.08]}, "next_atom_beyond_those_A": 3.39, "Voronoi_volume_A3": 14.2, "from_the_nearest_Ru_site_A": 0.05, "Bader_charge_e": -0.29}, "over_the_lowest_form_eV": {"r²SCAN": 0.0}}, {"form": "B", "Pd": {"height_A": 0.0, "neighbours_A": {"Ru": [2.61, 2.61, 2.64, 2.64, 2.65, 2.65, 2.73, 2.73, 2.81, 2.81, 2.88, 2.89]}, "next_atom_beyond_those_A": 3.62, "Voronoi_volume_A3": 14.1, "from_the_nearest_Ru_site_A": 0.02, "Bader_charge_e": -0.3}, "over_the_lowest_form_eV": {"r²SCAN": 0.02}}], "lowest_form_over_the_lowest_state_of_Pd_here_eV": {"r²SCAN": 0.0, "PBEsol": 0.0, "RPBE": 0.0}}, {"defect": "Pd in place of Ru, with one Ru vacancy", "searched": {"PET-MAD": {"starts": 267, "forms": 241, "paths": 634}, "r²SCAN": {"forms": 45, "paths": 46, "further_tops_looked_at": 27}}, "forms": [{"form": "A", "Pd": {"height_A": 0.69, "neighbours_A": {"Ru": [2.6, 2.63, 2.66, 2.66, 2.68, 2.72, 2.76, 2.82, 2.83, 2.93, 2.93]}, "next_atom_beyond_those_A": 3.59, "Voronoi_volume_A3": 16.0, "from_the_nearest_Ru_site_A": 0.28, "Bader_charge_e": -0.27}, "emptiest_Ru_site_before_it_was_emptied": {"height_A": 1.34, "neighbours_A": {"Ru": [2.57, 2.58, 2.58, 2.63, 2.67, 2.67, 2.68, 2.69, 2.69, 2.7, 2.85, 3.11]}, "next_atom_beyond_those_A": 3.41, "Voronoi_volume_A3": 13.7}, "nearest_atom_to_that_site_now_A": 2.32, "Pd_to_that_A": 2.32, "over_the_lowest_form_eV": {"r²SCAN": 0.0}}, {"form": "B", "Pd": {"height_A": 0.55, "neighbours_A": {"Ru": [2.63, 2.64, 2.65, 2.66, 2.71, 2.71, 2.72, 2.81, 2.84, 3.06, 3.08, 3.17]}, "next_atom_beyond_those_A": 3.65, "Voronoi_volume_A3": 16.3, "from_the_nearest_Ru_site_A": 0.24, "Bader_charge_e": -0.24}, "emptiest_Ru_site_before_it_was_emptied": {"height_A": 0.72, "neighbours_A": {"Ru": [2.52, 2.57, 2.61, 2.64, 2.65, 2.65, 2.66, 2.67, 2.7, 2.72, 2.99, 3.11]}, "next_atom_beyond_those_A": 3.41, "Voronoi_volume_A3": 13.7}, "nearest_atom_to_that_site_now_A": 2.29, "Pd_to_that_A": 2.29, "over_the_lowest_form_eV": {"r²SCAN": 0.02}}, {"form": "C", "Pd": {"height_A": 1.26, "neighbours_A": {"Ru": [2.62, 2.64, 2.66, 2.66, 2.66, 2.73, 2.78, 2.79, 2.79, 2.81, 3.0]}, "next_atom_beyond_those_A": 3.46, "Voronoi_volume_A3": 15.9, "from_the_nearest_Ru_site_A": 0.2, "Bader_charge_e": -0.25}, "emptiest_Ru_site_before_it_was_emptied": {"height_A": 0.72, "neighbours_A": {"Ru": [2.52, 2.57, 2.61, 2.64, 2.65, 2.65, 2.66, 2.67, 2.7, 2.72, 2.99, 3.11]}, "next_atom_beyond_those_A": 3.41, "Voronoi_volume_A3": 13.7}, "nearest_atom_to_that_site_now_A": 2.38, "Pd_to_that_A": 2.38, "over_the_lowest_form_eV": {"r²SCAN": 0.04}}, {"form": "D", "Pd": {"height_A": 0.03, "neighbours_A": {"Ru": [2.58, 2.63, 2.66, 2.7, 2.72, 2.73, 2.75, 2.75, 2.76, 2.84, 2.89]}, "next_atom_beyond_those_A": 3.68, "Voronoi_volume_A3": 15.6, "from_the_nearest_Ru_site_A": 0.1, "Bader_charge_e": -0.29}, "emptiest_Ru_site_before_it_was_emptied": {"height_A": 0.72, "neighbours_A": {"Ru": [2.52, 2.57, 2.61, 2.64, 2.65, 2.65, 2.66, 2.67, 2.7, 2.72, 2.99, 3.11]}, "next_atom_beyond_those_A": 3.41, "Voronoi_volume_A3": 13.7}, "nearest_atom_to_that_site_now_A": 2.37, "Pd_to_that_A": 2.51, "over_the_lowest_form_eV": {"r²SCAN": 0.09}}, {"form": "E", "Pd": {"height_A": 0.64, "neighbours_A": {"Ru": [2.61, 2.63, 2.64, 2.64, 2.65, 2.71, 2.77, 2.78, 2.79, 2.8]}, "next_atom_beyond_those_A": 3.15, "Voronoi_volume_A3": 15.7, "from_the_nearest_Ru_site_A": 0.21, "Bader_charge_e": -0.27}, "emptiest_Ru_site_before_it_was_emptied": {"height_A": 0.0, "neighbours_A": {"Ru": [2.58, 2.58, 2.61, 2.61, 2.65, 2.65, 2.71, 2.71, 2.78, 2.78, 2.85, 2.85]}, "next_atom_beyond_those_A": 3.63, "Voronoi_volume_A3": 13.7}, "nearest_atom_to_that_site_now_A": 2.41, "Pd_to_that_A": 2.41, "over_the_lowest_form_eV": {"r²SCAN": 0.19}}, {"form": "F", "Pd": {"height_A": 0.0, "neighbours_A": {"Ru": [2.63, 2.64, 2.64, 2.65, 2.65, 2.67, 2.72, 2.73, 2.77, 2.82, 2.86, 2.88]}, "next_atom_beyond_those_A": 3.6, "Voronoi_volume_A3": 14.1, "from_the_nearest_Ru_site_A": 0.01, "Bader_charge_e": -0.31}, "emptiest_Ru_site_before_it_was_emptied": {"height_A": 0.72, "neighbours_A": {"Ru": [2.52, 2.57, 2.61, 2.64, 2.65, 2.65, 2.66, 2.67, 2.7, 2.72, 2.99, 3.11]}, "next_atom_beyond_those_A": 3.41, "Voronoi_volume_A3": 13.7}, "nearest_atom_to_that_site_now_A": 2.38, "Pd_to_that_A": 4.39, "over_the_lowest_form_eV": {"r²SCAN": 0.22}}, {"form": "G", "Pd": {"height_A": 1.86, "neighbours_A": {"Ru": [2.6, 2.63, 2.65, 2.68, 2.7, 2.72, 2.73, 2.74, 2.79, 2.8, 2.81]}, "next_atom_beyond_those_A": 3.57, "Voronoi_volume_A3": 15.3, "from_the_nearest_Ru_site_A": 0.1, "Bader_charge_e": -0.27}, "emptiest_Ru_site_before_it_was_emptied": {"height_A": 0.72, "neighbours_A": {"Ru": [2.52, 2.57, 2.61, 2.64, 2.65, 2.65, 2.66, 2.67, 2.7, 2.72, 2.99, 3.11]}, "next_atom_beyond_those_A": 3.41, "Voronoi_volume_A3": 13.7}, "nearest_atom_to_that_site_now_A": 2.44, "Pd_to_that_A": 2.63, "over_the_lowest_form_eV": {"r²SCAN": 0.26}}, {"form": "H", "Pd": {"height_A": 1.91, "neighbours_A": {"Ru": [2.65, 2.65, 2.68, 2.68, 2.68, 2.7, 2.73, 2.73, 2.75, 2.77, 2.84, 2.87]}, "next_atom_beyond_those_A": 3.57, "Voronoi_volume_A3": 14.3, "from_the_nearest_Ru_site_A": 0.06, "Bader_charge_e": -0.29}, "emptiest_Ru_site_before_it_was_emptied": {"height_A": 0.0, "neighbours_A": {"Ru": [2.58, 2.58, 2.61, 2.61, 2.65, 2.65, 2.71, 2.71, 2.78, 2.78, 2.85, 2.85]}, "next_atom_beyond_those_A": 3.63, "Voronoi_volume_A3": 13.7}, "nearest_atom_to_that_site_now_A": 2.36, "Pd_to_that_A": 4.44, "over_the_lowest_form_eV": {"r²SCAN": 0.37}}, {"form": "I", "Pd": {"height_A": 0.03, "neighbours_A": {"Ru": [2.58, 2.59, 2.63, 2.64, 2.65, 2.69, 2.74, 2.75, 2.77, 2.87, 2.89, 2.92]}, "next_atom_beyond_those_A": 3.59, "Voronoi_volume_A3": 14.2, "from_the_nearest_Ru_site_A": 0.03, "Bader_charge_e": -0.28}, "emptiest_Ru_site_before_it_was_emptied": {"height_A": 0.0, "neighbours_A": {"Ru": [2.58, 2.58, 2.61, 2.61, 2.65, 2.65, 2.71, 2.71, 2.78, 2.78, 2.85, 2.85]}, "next_atom_beyond_those_A": 3.63, "Voronoi_volume_A3": 13.7}, "nearest_atom_to_that_site_now_A": 2.41, "Pd_to_that_A": 5.04, "over_the_lowest_form_eV": {"r²SCAN": 0.43}}, {"form": "J", "Pd": {"height_A": 1.89, "neighbours_A": {"Ru": [2.66, 2.66, 2.67, 2.69, 2.7, 2.71, 2.73, 2.74, 2.76, 2.76, 2.78, 2.81]}, "next_atom_beyond_those_A": 3.61, "Voronoi_volume_A3": 14.2, "from_the_nearest_Ru_site_A": 0.09, "Bader_charge_e": -0.28}, "emptiest_Ru_site_before_it_was_emptied": {"height_A": 0.72, "neighbours_A": {"Ru": [2.52, 2.57, 2.61, 2.64, 2.65, 2.65, 2.66, 2.67, 2.7, 2.72, 2.99, 3.11]}, "next_atom_beyond_those_A": 3.41, "Voronoi_volume_A3": 13.7}, "nearest_atom_to_that_site_now_A": 2.32, "Pd_to_that_A": 5.06, "over_the_lowest_form_eV": {"r²SCAN": 0.44}}, {"form": "K", "Pd": {"height_A": 0.51, "neighbours_A": {"Ru": [2.57, 2.58, 2.63, 2.7, 2.71, 2.74, 2.78, 2.81, 2.83, 2.84, 3.09, 3.11]}, "next_atom_beyond_those_A": 3.73, "Voronoi_volume_A3": 15.7, "from_the_nearest_Ru_site_A": 0.23, "Bader_charge_e": -0.27}, "emptiest_Ru_site_before_it_was_emptied": {"height_A": 1.94, "neighbours_A": {"Ru": [2.58, 2.62, 2.65, 2.65, 2.66, 2.67, 2.68, 2.7, 2.72, 2.72, 2.74, 2.78]}, "next_atom_beyond_those_A": 3.63, "Voronoi_volume_A3": 13.6}, "nearest_atom_to_that_site_now_A": 2.36, "Pd_to_that_A": 2.5, "over_the_lowest_form_eV": {"r²SCAN": 0.45}}], "lowest_form_over_the_lowest_state_of_Pd_here_eV": {"r²SCAN": 1.69, "PBEsol": 1.9, "RPBE": 1.59}, "main_hops": [{"hop": 1, "between_forms": ["D", "E"], "atoms_that_move_A": [["Pd", 2.31]], "Pd_at_the_top": {"height_A": 0.28, "neighbours_A": {"Ru": [2.45, 2.52, 2.57, 2.61, 2.75, 3.0, 3.01, 3.03]}, "next_atom_beyond_those_A": 3.27, "Voronoi_volume_A3": 17.4, "Bader_charge_e": -0.19}, "top_over_its_two_ends_eV": {"r²SCAN": [0.99, 0.89]}, "top_over_the_lowest_form_eV": {"r²SCAN": 1.08}}, {"hop": 2, "between_forms": ["G", "K"], "atoms_that_move_A": [["Pd", 2.41]], "Pd_at_the_top": {"height_A": 0.78, "neighbours_A": {"Ru": [2.49, 2.54, 2.6, 2.62, 2.66, 2.79, 2.83, 3.11]}, "next_atom_beyond_those_A": 3.21, "Voronoi_volume_A3": 17.2, "Bader_charge_e": -0.21}, "top_over_its_two_ends_eV": {"r²SCAN": [1.02, 0.82]}, "top_over_the_lowest_form_eV": {"r²SCAN": 1.28}}, {"hop": 3, "between_forms": ["H", "one that isn't listed"], "atoms_that_move_A": [["Ru", 2.34]], "Ru_at_the_top": {"height_A": 0.73, "neighbours_A": {"Ru": [2.51, 2.54, 2.59, 2.6, 2.76, 2.86, 2.89, 2.91]}, "next_atom_beyond_those_A": 3.16, "Voronoi_volume_A3": 17.1, "Bader_charge_e": 0.08}, "top_over_the_lowest_form_eV": {"r²SCAN": 1.5}}, {"hop": 4, "between_forms": ["one that isn't listed", "one that isn't listed"], "atoms_that_move_A": [["Ru", 2.4]], "Ru_at_the_top": {"height_A": 0.26, "neighbours_A": {"Ru": [2.39, 2.48, 2.54, 2.58, 2.75, 3.0, 3.02, 3.04]}, "next_atom_beyond_those_A": 3.15, "Voronoi_volume_A3": 16.8, "Bader_charge_e": 0.06}, "top_over_the_lowest_form_eV": {"r²SCAN": 1.51}}, {"hop": 5, "between_forms": ["one that isn't listed", "one that isn't listed"], "atoms_that_move_A": [["Ru", 2.45]], "Ru_at_the_top": {"height_A": 0.26, "neighbours_A": {"Ru": [2.39, 2.48, 2.54, 2.59, 2.72, 2.98, 2.98, 3.01]}, "next_atom_beyond_those_A": 3.25, "Voronoi_volume_A3": 16.9, "Bader_charge_e": 0.06}, "top_over_the_lowest_form_eV": {"r²SCAN": 1.52}}, {"hop": 6, "between_forms": ["H", "J"], "atoms_that_move_A": [["Ru", 2.41]], "Ru_at_the_top": {"height_A": 0.26, "neighbours_A": {"Ru": [2.39, 2.49, 2.54, 2.57, 2.75, 2.97, 3.0, 3.01]}, "next_atom_beyond_those_A": 3.2, "Voronoi_volume_A3": 16.8, "Bader_charge_e": 0.06}, "top_over_its_two_ends_eV": {"r²SCAN": [1.17, 1.1]}, "top_over_the_lowest_form_eV": {"r²SCAN": 1.54}}, {"hop": 7, "between_forms": ["F", "I"], "atoms_that_move_A": [["Ru", 2.46]], "Ru_at_the_top": {"height_A": 0.26, "neighbours_A": {"Ru": [2.39, 2.49, 2.54, 2.57, 2.76, 3.0, 3.0, 3.01]}, "next_atom_beyond_those_A": 3.22, "Voronoi_volume_A3": 16.9, "Bader_charge_e": 0.06}, "top_over_its_two_ends_eV": {"r²SCAN": [1.33, 1.12]}, "top_over_the_lowest_form_eV": {"r²SCAN": 1.55}}, {"hop": 8, "between_forms": ["one that isn't listed", "one that isn't listed"], "atoms_that_move_A": [["Ru", 2.35]], "Ru_at_the_top": {"height_A": 0.7, "neighbours_A": {"Ru": [2.49, 2.53, 2.55, 2.8, 2.87, 3.0, 3.0, 3.13], "Pd": [2.68]}, "next_atom_beyond_those_A": 3.16, "Voronoi_volume_A3": 17.3, "Bader_charge_e": 0.09}, "top_over_the_lowest_form_eV": {"r²SCAN": 1.56}}], "lowest_route_along_[1-100]": {"hops_in_a_repeat": 21, "repeat_A": {"[1-100]": 4.68, "[11-2-6]": 0.0}, "highest_hop": 6, "migration_barrier_eV": {"r²SCAN": 1.54, "PBEsol": 1.57, "RPBE": 1.42}}, "lowest_route_along_[11-2-6]": {"hops_in_a_repeat": 27, "repeat_A": {"[1-100]": 2.34, "[11-2-6]": 4.47}, "highest_hop": 8, "migration_barrier_eV": {"r²SCAN": 1.56, "PBEsol": 1.57, "RPBE": 1.43}}}, {"defect": "Pd as an interstitial, or on a site beside an interstitial Ru atom", "not_calculated": "The learned potential put this defect's forms, and any routes that it found, over 1 eV above another's."}], "result": {"in the perfect crystal": {"carried_in_r²SCAN_by": "Pd in place of Ru, with one Ru vacancy", "activation_energy_eV": {"r²SCAN": 4.98, "PBEsol": 5.29, "RPBE": 4.62}}, "along [1-100]": {"carried_in_r²SCAN_by": "Pd in place of Ru, with one Ru vacancy", "activation_energy_eV": {"r²SCAN": 3.23, "PBEsol": 3.47, "RPBE": 3.01}}, "along [11-2-6]": {"carried_in_r²SCAN_by": "Pd in place of Ru, with one Ru vacancy", "activation_energy_eV": {"r²SCAN": 3.24, "PBEsol": 3.47, "RPBE": 3.02}}, "segregation_energy_eV_negative_if_bound": {"r²SCAN": -0.27, "PBEsol": -0.26, "RPBE": -0.25}, "easiest_top_over_the_lowest_state_in_the_perfect_crystal_eV": {"r²SCAN": 2.96, "PBEsol": 3.21, "RPBE": 2.76}, "easiest_direction_less_the_perfect_crystal_eV": {"r²SCAN": -1.75, "PBEsol": -1.82, "RPBE": -1.61}, "agreement": "The methods agree on the sign. In r²SCAN, PBEsol and RPBE the activation energy is lower along the boundary. They span 0.21 eV, or 12% of the largest.", "with_the_segregation_energy_counted": {"about": "That difference plus the segregation energy is the change in the activation energy of the flux of Pd, while it's dilute and in equilibrium with the perfect crystal. A strongly bound one soon fills its sites, and then gains less.", "easiest_direction_less_the_perfect_crystal_eV": {"r²SCAN": -2.02, "PBEsol": -2.08, "RPBE": -1.86}, "agreement": "The methods agree on the sign. In r²SCAN, PBEsol and RPBE that flux has a lower activation energy along the boundary. They span 0.22 eV, or 11% of the largest."}, "second_code": "On the same structures and the relaxations' k-points, r²SCAN gives the easiest route a migration barrier of 1.58 eV in our DFT code and 1.57 eV in VASP, 0% apart.", "log10_rates": {"about": "The common logarithm of (kT/h) exp(−E/kT), per second, with that activation energy as E. The prefactor is assumed, and entropies and correlation are left out, so it may be off by a few powers of ten.", "at_100_C": {"easiest direction": {"r²SCAN": -30.7, "PBEsol": -34.0, "RPBE": -27.8, "spread": 6.2}, "perfect crystal": {"r²SCAN": -54.4, "PBEsol": -58.6, "RPBE": -49.5, "spread": 9.1}}, "at_400_C": {"easiest direction": {"r²SCAN": -11.0, "PBEsol": -12.8, "RPBE": -9.4, "spread": 3.4}, "perfect crystal": {"r²SCAN": -24.1, "PBEsol": -26.5, "RPBE": -21.4, "spread": 5.1}}}}, "structures": {"of": "Pd in place of Ru, with one Ru vacancy, at the boundary, relaxed in r²SCAN", "cell_A": [[9.3673, 0.0, 0.0], [-4.6836, 8.9433, 0.0], [0.0, 0.0, 25.8807]], "boundary_at_z_A": 12.94, "symbols": "Ru Ru Ru Ru Ru Ru Ru Ru Ru Ru Ru Ru Ru Ru Ru Ru Ru Ru Ru Ru Ru Ru Ru Ru Ru Ru Ru Ru Ru Ru Ru Ru Ru Ru Ru Ru Ru Ru Ru Ru Ru Ru Ru Ru Ru Ru Ru Ru Ru Ru Ru Ru Ru Ru Ru Ru Ru Ru Ru Ru Ru Ru Ru Ru Ru Ru Ru Ru Ru Ru Ru Ru Ru Ru Ru Ru Ru Ru Ru Ru Ru Ru Ru Ru Ru Ru Ru Ru Ru Ru Ru Ru Ru Ru Ru Ru Ru Ru Ru Ru Ru Ru Ru Ru Ru Ru Ru Ru Ru Ru Ru Ru Ru Ru Ru Ru Ru Ru Ru Ru Ru Ru Ru Ru Ru Ru Ru Ru Ru Ru Ru Ru Ru Ru Ru Ru Ru Ru Ru Ru Ru Ru Ru Ru Ru Ru Ru Ru Ru Ru Ru Ru Ru Ru Ru Ru Ru Ru Pd", "lowest_form_A": [[2.34, 2.52, 0.0], [1.03, 0.38, 0.72], [0.16, 2.82, 1.34], [3.35, 0.81, 1.94], [1.33, 0.81, 23.94], [-0.16, 2.82, 24.54], [3.65, 0.38, 25.16], [0.0, 6.99, 0.0], [-1.31, 4.85, 0.72], [-2.18, 7.29, 1.34], [1.01, 5.28, 1.94], [-1.01, 5.28, 23.94], [-2.5, 7.29, 24.54], [1.31, 4.85, 25.16], [7.02, 2.52, 0.0], [5.72, 0.38, 0.72], [4.84, 2.82, 1.34], [8.03, 0.81, 1.94], [6.02, 0.81, 23.94], [4.53, 2.82, 24.54], [8.33, 0.38, 25.16], [4.68, 6.99, 0.0], [3.38, 4.85, 0.72], [2.5, 7.29, 1.34], [5.69, 5.28, 1.94], [3.68, 5.28, 23.94], [2.18, 7.29, 24.54], [5.99, 4.85, 25.16], [2.5, 3.23, 2.61], [0.98, 1.2, 3.25], [0.19, 3.65, 3.89], [3.31, 1.62, 4.55], [2.54, 4.06, 5.2], [0.98, 2.04, 5.84], [2.53, -0.0, 6.48], [3.32, 2.42, 7.12], [0.2, 0.4, 7.76], [0.98, 2.85, 8.41], [2.54, 0.8, 9.08], [-1.36, 3.27, 9.7], [0.17, 1.25, 10.33], [1.06, 3.66, 11.01], [2.52, 1.64, 11.62], [-0.0, 1.97, 12.91], [1.3, 4.08, 13.67], [2.15, 1.64, 14.3], [-1.01, 3.68, 14.89], [-0.17, 1.24, 15.53], [1.36, 3.26, 16.2], [2.14, 0.81, 16.82], [-0.98, 2.85, 17.46], [-0.2, 0.41, 18.12], [1.36, 2.44, 18.77], [2.15, -0.0, 19.41], [-0.98, 2.03, 20.04], [2.15, 4.06, 20.68], [1.37, 1.62, 21.34], [-0.19, 3.65, 21.99], [3.71, 1.2, 22.63], [2.18, 3.23, 23.27], [0.16, 7.7, 2.61], [-1.37, 5.67, 3.25], [-2.15, 8.13, 3.89], [0.97, 6.09, 4.55], [0.19, 8.53, 5.19], [-1.37, 6.5, 5.84], [0.19, 4.48, 6.5], [0.98, 6.91, 7.11], [-2.15, 4.88, 7.76], [-1.36, 7.31, 8.41], [0.2, 5.28, 9.07], [-3.71, 7.76, 9.69], [-2.18, 5.74, 10.32], [-1.3, 8.1, 11.01], [-3.64, 8.59, 12.23], [-2.47, 6.47, 13.02], [-1.05, 8.57, 13.61], [-0.18, 6.12, 14.21], [-3.38, 8.12, 14.89], [-2.54, 5.71, 15.55], [-0.99, 7.73, 16.16], [-0.2, 5.3, 16.8], [-3.33, 7.32, 17.48], [-2.54, 4.88, 18.13], [-0.98, 6.91, 18.76], [-0.19, 4.47, 19.4], [-3.32, 6.5, 20.04], [-0.19, 8.54, 20.69], [-0.97, 6.09, 21.34], [-2.54, 8.12, 21.99], [1.37, 5.67, 22.63], [-0.16, 7.7, 23.27], [7.18, 3.23, 2.61], [5.66, 1.2, 3.25], [4.88, 3.65, 3.89], [8.0, 1.62, 4.54], [7.22, 4.06, 5.2], [5.66, 2.03, 5.84], [7.22, 0.0, 6.48], [8.0, 2.44, 7.14], [4.88, 0.39, 7.76], [5.66, 2.84, 8.41], [7.22, 0.82, 9.06], [3.35, 3.27, 9.71], [4.86, 1.22, 10.33], [5.68, 3.64, 10.98], [7.16, 1.64, 11.68], [3.38, 4.1, 12.22], [4.73, 1.95, 12.9], [5.97, 4.09, 13.63], [6.87, 1.67, 14.3], [3.68, 3.66, 14.86], [4.52, 1.24, 15.53], [6.03, 3.27, 16.19], [6.82, 0.81, 16.82], [3.71, 2.85, 17.47], [4.49, 0.4, 18.11], [6.04, 2.43, 18.77], [6.83, -0.0, 19.4], [3.7, 2.03, 20.04], [6.83, 4.06, 20.68], [6.05, 1.62, 21.34], [4.49, 3.65, 21.99], [8.39, 1.2, 22.63], [6.87, 3.23, 23.27], [4.84, 7.7, 2.61], [3.31, 5.67, 3.25], [2.53, 8.13, 3.89], [5.66, 6.09, 4.54], [4.88, 8.54, 5.19], [3.32, 6.5, 5.83], [4.87, 4.47, 6.47], [5.66, 6.91, 7.11], [2.54, 4.88, 7.76], [3.32, 7.32, 8.39], [4.88, 5.3, 9.07], [0.98, 7.73, 9.73], [2.52, 5.71, 10.32], [3.34, 8.14, 10.99], [4.87, 6.13, 11.57], [1.03, 8.54, 12.18], [2.23, 6.4, 12.89], [3.62, 8.56, 13.63], [4.47, 6.11, 14.22], [1.32, 8.12, 14.87], [2.15, 5.71, 15.54], [3.69, 7.74, 16.16], [4.47, 5.29, 16.81], [1.36, 7.32, 17.46], [2.14, 4.88, 18.12], [3.7, 6.91, 18.76], [4.49, 4.47, 19.4], [1.36, 6.5, 20.04], [4.49, 8.54, 20.69], [3.71, 6.09, 21.34], [2.15, 8.12, 21.99], [6.05, 5.67, 22.63], [4.52, 7.7, 23.27], [-1.13, 4.3, 12.25]], "top_of_the_easiest_route_A": [[2.34, 2.52, 0.0], [1.03, 0.38, 0.72], [0.16, 2.82, 1.34], [3.35, 0.81, 1.94], [1.33, 0.81, 23.94], [-0.16, 2.82, 24.54], [3.65, 0.38, 25.16], [0.0, 6.99, 0.0], [-1.31, 4.85, 0.72], [-2.18, 7.29, 1.34], [1.01, 5.28, 1.94], [-1.01, 5.28, 23.94], [-2.5, 7.29, 24.54], [1.31, 4.85, 25.16], [7.02, 2.52, 0.0], [5.72, 0.38, 0.72], [4.84, 2.82, 1.34], [8.03, 0.81, 1.94], [6.02, 0.81, 23.94], [4.53, 2.82, 24.54], [8.33, 0.38, 25.16], [4.68, 6.99, 0.0], [3.38, 4.85, 0.72], [2.5, 7.29, 1.34], [5.69, 5.28, 1.94], [3.68, 5.28, 23.94], [2.18, 7.29, 24.54], [5.99, 4.85, 25.16], [2.5, 3.24, 2.61], [0.97, 1.22, 3.25], [0.2, 3.68, 3.89], [3.31, 1.66, 4.55], [2.54, 4.11, 5.19], [0.98, 2.08, 5.85], [2.54, 0.06, 6.48], [3.32, 2.5, 7.11], [0.2, 0.47, 7.76], [0.98, 2.9, 8.4], [2.55, 0.9, 9.08], [-1.35, 3.36, 9.68], [0.21, 1.27, 10.38], [2.75, 1.7, 11.73], [-1.48, 4.13, 12.36], [-0.15, 1.94, 13.05], [1.34, 4.0, 13.69], [2.09, 1.53, 14.29], [-1.0, 3.58, 14.93], [-0.17, 1.14, 15.55], [1.33, 3.19, 16.18], [2.15, 0.74, 16.82], [-0.98, 2.78, 17.48], [-0.2, 0.32, 18.12], [1.36, 2.37, 18.77], [2.15, -0.06, 19.41], [-0.98, 1.98, 20.04], [2.15, 4.02, 20.69], [1.37, 1.59, 21.34], [-0.19, 3.62, 21.99], [3.71, 1.18, 22.63], [2.18, 3.21, 23.27], [0.16, 7.71, 2.61], [-1.37, 5.69, 3.25], [-2.15, 8.15, 3.89], [0.97, 6.13, 4.54], [0.19, 8.57, 5.19], [-1.37, 6.55, 5.84], [0.19, 4.53, 6.47], [0.98, 6.97, 7.11], [-2.15, 4.95, 7.76], [-1.36, 7.39, 8.4], [0.2, 5.38, 9.06], [-3.68, 7.82, 9.7], [-2.18, 5.79, 10.34], [-1.29, 8.24, 10.98], [0.13, 6.21, 11.59], [-3.5, 8.7, 12.32], [-2.44, 6.43, 13.03], [-1.11, 8.56, 13.56], [-0.18, 6.0, 14.22], [-3.37, 8.01, 14.9], [-2.52, 5.63, 15.52], [-0.98, 7.66, 16.16], [-0.2, 5.22, 16.83], [-3.32, 7.24, 17.48], [-2.54, 4.81, 18.12], [-0.98, 6.85, 18.76], [-0.19, 4.42, 19.4], [-3.32, 6.45, 20.04], [-0.19, 8.49, 20.69], [-0.98, 6.06, 21.34], [-2.53, 8.1, 21.99], [1.37, 5.65, 22.63], [-0.16, 7.68, 23.27], [7.19, 3.24, 2.61], [5.66, 1.22, 3.25], [4.88, 3.68, 3.89], [8.0, 1.66, 4.54], [7.22, 4.1, 5.19], [5.66, 2.08, 5.83], [7.22, 0.05, 6.47], [8.01, 2.5, 7.11], [4.89, 0.47, 7.78], [5.66, 2.93, 8.42], [7.24, 0.89, 9.06], [3.33, 3.33, 9.72], [4.89, 1.33, 10.32], [5.7, 3.79, 10.92], [7.22, 1.73, 11.54], [3.39, 4.22, 12.24], [5.35, 2.86, 13.2], [6.92, 1.41, 14.28], [3.63, 3.59, 14.93], [4.5, 1.16, 15.52], [6.04, 3.17, 16.12], [6.83, 0.73, 16.83], [3.7, 2.78, 17.48], [4.49, 0.35, 18.1], [6.04, 2.38, 18.73], [6.83, -0.05, 19.41], [3.71, 1.98, 20.04], [6.83, 4.02, 20.68], [6.05, 1.59, 21.34], [4.49, 3.62, 21.99], [8.39, 1.18, 22.63], [6.87, 3.21, 23.27], [4.84, 7.71, 2.61], [3.31, 5.69, 3.25], [2.54, 8.15, 3.89], [5.65, 6.13, 4.54], [4.88, 8.58, 5.2], [3.32, 6.55, 5.84], [4.87, 4.53, 6.47], [5.66, 6.97, 7.11], [2.53, 4.94, 7.77], [3.32, 7.4, 8.41], [4.86, 5.39, 9.04], [1.01, 7.82, 9.71], [2.49, 5.8, 10.33], [3.33, 8.22, 10.98], [4.86, 6.24, 11.59], [1.04, 8.71, 12.3], [2.24, 6.43, 12.98], [3.71, 8.41, 13.63], [4.58, 5.88, 14.18], [1.33, 8.04, 14.91], [2.15, 5.63, 15.56], [3.7, 7.62, 16.15], [4.49, 5.19, 16.81], [1.37, 7.24, 17.48], [2.15, 4.81, 18.13], [3.7, 6.85, 18.76], [4.49, 4.42, 19.4], [1.36, 6.46, 20.05], [4.49, 8.49, 20.69], [3.71, 6.06, 21.34], [2.15, 8.1, 21.99], [6.05, 5.65, 22.63], [4.53, 7.68, 23.27], [0.98, 3.69, 11.08]]}, "run_times": ["search for forms and paths on the learned potential PET-MAD, 18 runs (95 to 160 atoms): 2 to 2,380 s each on 8 vCPUs (AMD EPYC, Intel Xeon).", "search for forms and paths on the learned potential PET-MAD, 2 runs (159 to 161 atoms): 3,778 to 6,599 s each on 16 vCPUs (AMD EPYC).", "force constants on the learned potential PET-MAD, from which DFT's optimiser starts, 32 runs (159 to 160 atoms): 43 to 251 s each on 8 vCPUs (AMD EPYC, Intel Xeon).", "r²SCAN relaxations of forms, paths and saddles in our DFT code, 36 runs (159 to 160 atoms): 17 to 226 s each on one H100.", "r²SCAN single point, with a search for lower electronic states, in our DFT code, 22 runs (159 to 160 atoms): 58 to 82 s each on one H100.", "PBEsol stresses of the perfect crystal, for its lattice, in our DFT code (2 atoms): 13 s on 16 vCPUs (AMD EPYC).", "PBEsol single point, with a search for lower electronic states, in our DFT code, 8 runs (159 to 160 atoms): 27 to 37 s each on one H100.", "RPBE stresses of the perfect crystal, for its lattice, in our DFT code (2 atoms): 13 s on 16 vCPUs (AMD EPYC).", "RPBE single point, with a search for lower electronic states, in our DFT code, 9 runs (159 to 160 atoms): 28 to 36 s each on one H100.", "PBEsol single point, with a search for lower electronic states, in our DFT code (160 atoms): 29 s on one H200.", "r²SCAN relaxations of forms, paths and saddles in our DFT code, 7 runs (95 to 96 atoms): 235 to 578 s each on 8 vCPUs (AMD EPYC 9755).", "r²SCAN single point, with a search for lower electronic states, in our DFT code, 7 runs (95 to 96 atoms): 676 to 1,147 s each on 8 vCPUs (AMD EPYC, AMD EPYC 9755).", "PBEsol single point, with a search for lower electronic states, in our DFT code, 5 runs (95 to 96 atoms): 238 to 550 s each on 8 vCPUs (AMD EPYC, AMD EPYC 9755).", "RPBE single point, with a search for lower electronic states, in our DFT code, 5 runs (95 to 96 atoms): 251 to 558 s each on 8 vCPUs (AMD EPYC, AMD EPYC 9755)."]}